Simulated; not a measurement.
{"formula": "Ba5GaRu2O11", "space_group": "Pnma", "property": "band gap", "method": {"name": "HSE06, without phonons or spin–orbit coupling", "program": "dft", "known_error": "In our one test on a magnet of a 4d or 5d metal HSE06's gap was about 2 eV wider than the measured one, and in 44 magnetic insulators of 3d metals it missed by 0.7 eV on average."}, "notes": ["Whether the gap is direct is judged in the zone of the magnetic cell, which is twice as large as the crystal's primitive cell and folds its bands.", "The remaining notes are on the crystal's structure and ground state.", "r²SCAN can choose the wrong magnetic order, or give one to a crystal that really has none."], "caution": "The crystal's structure or ground state is in some doubt; see the notes after the results.", "values": {"band_gap_eV": 1.97, "gap_type": "direct", "least_direct_gap_eV": 1.97}, "structure": {"cell": {"a": 19.006, "b": 5.837, "c": 11.072}, "sites": [["Ba", "4c", 0.0266, 0.25, 0.1079], ["Ba", "4c", 0.067, 0.25, 0.4696], ["Ba", "4c", 0.2504, 0.25, 0.8676], ["Ba", "4c", 0.3297, 0.25, 0.5462], ["Ba", "4c", 0.3628, 0.25, 0.19], ["Ga", "4c", 0.1904, 0.25, 0.2361], ["Ru", "4c", 0.0675, 0.25, 0.7917], ["Ru", "4c", 0.4366, 0.25, 0.7971], ["O", "4c", 0.149, 0.25, 0.6896], ["O", "4c", 0.2323, 0.25, 0.0884], ["O", "4c", 0.2524, 0.25, 0.3602], ["O", "4c", 0.4088, 0.25, 0.9591], ["O", "4c", 0.4715, 0.25, 0.6233], ["O", "8d", 0.0158, 0.0201, 0.6795], ["O", "8d", 0.0993, 0.0142, 0.8941], ["O", "8d", 0.1352, 0.5078, 0.2491]], "relaxed_in": "r²SCAN", "starting_structure": "a calculated one from the Materials Project"}, "ground_state": {"method": "r²SCAN", "program": "dft", "energy_above_hull_meV_per_atom": 0, "band_gap_eV": 0.65, "magnetic_order": "antiferromagnetic"}, "notes_on_the_results": {"notes": ["The remaining notes are on the crystal's structure and ground state.", "The ground state leaves out spin–orbit coupling, which is strong on Ru, and can change or remove the moments, and with them the order and any gap."]}, "run_times": {"this_property": ["HSE06 single point with band energies (152 atoms, 2 k-points, bands at 1 k-point, spin-polarised): 6.5 min on 32 vCPUs (Intel Xeon)."]}}